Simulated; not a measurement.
{"formula": "FeZn2Al", "space_group": "I-4m2", "property": "altermagnetism and spin splitting", "method": {"name": "r²SCAN", "program": "dft", "known_error": "Its classing of a given order agreed with a second analysis for all 137 antiferromagnets in our tests, so it is as sure as the calculated order and structure."}, "notes": ["The remaining notes are on the crystal's structure and ground state.", "r²SCAN puts the magnetic metals Cr, Fe and Co too low in energy beside many of their compounds, so one that has been made can seem unstable, most of all where that element is among its competing phases.", "r²SCAN can give a metal moments that are too large, or that the real one lacks, and can choose the wrong order."], "values": {"is_altermagnet": false, "largest_spin_moment_within_a_sphere_μB": 2.28}, "structure": {"cell": {"a": 3.683, "c": 7.766}, "sites": [["Fe", "2a", 0, 0, 0], ["Zn", "2b", 0, 0, 0.5], ["Zn", "2c", 0, 0.5, 0.25], ["Al", "2d", 0, 0.5, 0.75]], "relaxed_in": "r²SCAN", "starting_structure": "a calculated one from the Alexandria database"}, "ground_state": {"method": "r²SCAN", "program": "dft", "energy_above_hull_meV_per_atom": 48, "magnetic_order": "antiferromagnetic"}, "notes_on_the_results": {"notes": ["In the calculated order, spins are parallel out to 3.68 Å, and opposed in all of the Fe–Fe pairs at 4.68 Å and in none at 5.21 Å. The real crystal's pattern can be another.", "It isn't an altermagnet, since a translation takes one spin's atoms to the other's, which makes the two spins' bands the same at every k-point. None of the orders that were searched is one."]}}